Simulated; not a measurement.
{"formula": "Mg2Ni3Al9", "space_group": "C2/c", "property": "relaxed structure and formation energy", "method": {"name": "r²SCAN", "program": "dft", "known_error": "On alloys and other crystals with few anions or none in our tests, it missed measured formation enthalpies by 0.05 eV per atom and volumes by 1.5% on average. Its competing phases and elements may have used any of our builds. Put on one zero, their energies agreed within 0.13 meV per atom in nine of ten, but about one magnetic run in fifty ended in another state."}, "notes": ["A learned potential took the relaxation's first steps, and DFT finished it. No distortion of lower symmetry was looked for, except any that an order of spins or orbitals brings, so the crystal may be unstable against one.", "The hull is built from a list of measured and predicted phases of these elements, in the same method. Most of those were relaxed by a learned potential and then loosely by DFT, which in a few left the potential's cell as it was.", "In our tests the cohesive energies of 22 transition metals missed by 0.4 eV per atom on average, and a compound carries its elements' errors in proportion.", "The states at the Fermi level are averaged over about 0.1 eV.", "A label such as Ni1 counts that element's sites, in the structure's order.", "The formation energy is relative to hcp Mg, ferromagnetic fcc Ni and fcc Al.", "Our list of phases has no other structure of this formula, so none was compared."], "values": {"formation_energy_eV_per_atom": -0.342, "energy_above_hull_meV_per_atom": 15, "cohesive_energy_eV_per_atom": 3.89, "band_gap_eV": 0.0, "states_at_fermi_level_per_eV_per_atom": 0.21, "unenhanced_sommerfeld_coefficient_mJ_per_K2_per_mol_of_atoms": 0.49, "density_g_per_cm3": 3.72, "volume_Å3_per_atom": 14.9, "magnetic_order": "none", "dimensions_of_bonding": 3, "is_polar": false, "nearest_neighbours_Å": {"Ni–Al": 2.4, "Mg–Al": 2.84}, "neighbours": {"Mg": "11 Al at 2.84 to 2.98 Å and 4 Ni at 3.20 to 3.29 Å", "Ni1": "8 Al at 2.45 to 2.57 Å", "Ni2": "8 Al at 2.40 to 2.58 Å and 2 Mg at 3.20 and 3.23 Å", "Al1 and Al4": "2 Ni at 2.40 to 2.45 Å, 6 Al at 2.67 to 2.82 Å and 2 Mg at 2.87 to 2.97 Å", "Al2": "3 Ni (1 at 2.42, 1 at 2.57 and 1 at 2.58 Å), 6 Al (5 at 2.70 to 2.78 and 1 at 3.12 Å) and 3 Mg (1 at 2.93, 1 at 2.96 and 1 at 2.98 Å)", "Al3": "3 Ni (1 at 2.46 and 2 at 2.51 Å), 5 Al at 2.67 to 2.82 Å and 2 Mg at 2.94 and 2.98 Å", "Al5": "3 Ni (1 at 2.45, 1 at 2.51 and 1 at 2.52 Å), 5 Al at 2.67 to 2.76 Å and 3 Mg (1 at 2.84, 1 at 2.93 and 1 at 2.94 Å)"}, "lowest_mixture_of_other_formulas": [{"formula": "MgNiAl4", "space_group": "Pmma", "share_of_atoms": 0.39, "formation_energy_eV_per_atom": -0.282, "structure_is_from": "Alexandria"}, {"formula": "Mg6Ni7Al16", "space_group": "Fm-3m", "share_of_atoms": 0.377, "formation_energy_eV_per_atom": -0.399, "structure_is_by_analogy": true}, {"formula": "NiAl3", "space_group": "Pnma", "share_of_atoms": 0.234, "formation_energy_eV_per_atom": -0.412, "structure_is_from": "the Materials Project"}], "energy_above_that_mixture_meV_per_atom": 15}, "structure": {"cell": {"a": 12.729, "b": 7.189, "c": 10.082, "beta": 115.28}, "sites": [["Mg", "8f", 0.176, 0.0771, 0.2479], ["Ni", "4c", 0.25, 0.25, 0], ["Ni", "8f", 0.0878, 0.2464, 0.5069], ["Al", "4e", 0, 0.3469, 0.25], ["Al", "8f", 0.0575, 0.0721, 0.9213], ["Al", "8f", 0.1015, 0.4097, 0.0539], ["Al", "8f", 0.1061, 0.3145, 0.7493], ["Al", "8f", 0.2266, 0.4127, 0.4298]], "relaxed_in": "r²SCAN", "before_relaxation": {"source": "a calculated one from the Alexandria database", "space_group": "C2/c", "cell": {"a": 12.822, "b": 7.234, "c": 10.21, "beta": 115.21}, "sites": [["Mg", "8f", 0.1762, 0.0762, 0.2474], ["Ni", "4c", 0.25, 0.25, 0], ["Ni", "8f", 0.0876, 0.2471, 0.5075], ["Al", "4e", 0, 0.3454, 0.25], ["Al", "8f", 0.0575, 0.0721, 0.9214], ["Al", "8f", 0.1023, 0.4094, 0.0564], ["Al", "8f", 0.1059, 0.3146, 0.7499], ["Al", "8f", 0.2261, 0.4124, 0.4295]]}}, "notes_on_the_results": {"notes": ["No lower state came from starting with parallel spins."]}, "run_times": {"relaxation_and_ground_state": ["The learned potential PET-OMat, first guess at the structure, which DFT may not use (28 atoms): 9 s on 4 vCPUs (AMD EPYC).", "r²SCAN single point, 5 runs (28 atoms): from 10 s (100 k-points, light settings) to 20 s (100 k-points, spin-polarised, light settings) on 16 vCPUs (AMD EPYC), summing to 76 s.", "r²SCAN relaxation (28 atoms, 108 k-points, 5 steps): 17 s on 16 vCPUs (AMD EPYC).", "r²SCAN single point with band energies (28 atoms, 108 k-points, bands at 172 k-points): 33 s on 16 vCPUs (AMD EPYC).", "Together these used 34 vCPU-minutes."]}}